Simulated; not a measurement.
{"formula": "SrCoPdAl5", "space_group": "Imm2", "property": "plasma frequency and Fermi velocity", "method": {"name": "r²SCAN", "program": "The DFT code and BoltzTraP2 26.3.1", "known_error": "In our tests on 28 metals, its plasma frequencies missed the measured ones by 13% in the median and were mostly too high, most of all in the magnets Fe and FeSn, at 1.7 and 2.6 times the measured."}, "notes": ["BoltzTraP2 interpolated the bands from 645 irreducible k-points. The sums over the Fermi surface are at 300 K, without spin–orbit coupling. The plasma frequency is Drude's, unscreened. All electrons are taken to have one mean free path λ, which isn't calculated. Correlations that make electrons heavier are left out.", "The remaining notes are on the crystal's structure and ground state.", "r²SCAN puts the magnetic metals Cr, Fe and Co too low in energy beside many of their compounds, so one that has been made can seem unstable, most of all where that element is among its competing phases."], "structure": {"cell": {"a": 4.05, "b": 7.227, "c": 9.937}, "sites": [["Sr", "2a", 0, 0, 0], ["Co", "2b", 0, 0.5, 0.2328], ["Pd", "2b", 0, 0.5, 0.7664], ["Al", "2b", 0, 0.5, 0.0071], ["Al", "4d", 0, 0.1799, 0.6657], ["Al", "4d", 0, 0.199, 0.3398]], "relaxed_in": "r²SCAN", "starting_structure": "a calculated one from the Open Quantum Materials Database"}, "values": {"plasma_frequency_eV": 4.37, "rms_fermi_velocity_1e5_m_per_s": 5.37, "resistivity_times_mean_free_path_1e-16_ohm_m2": 14.4, "lowest_plasma_frequency_eV": 3.55, "highest_plasma_frequency_eV": 5.11, "resistivity_times_mean_free_path_along_best_axis_1e-16_ohm_m2": 10.8, "resistivity_times_mean_free_path_along_worst_axis_1e-16_ohm_m2": 20.3}, "ground_state": {"method": "r²SCAN", "program": "dft", "energy_above_hull_meV_per_atom": 58, "magnetic_order": "none"}, "notes_on_the_results": {"notes": ["The plasma frequency is 5.11 eV along a, 4.32 along c and 3.55 along b, with a root mean square of 4.37. On their own k-mesh, these sums have 0.46 states per eV and atom at the Fermi level.", "The resistivity times λ is 10.8 × 10⁻¹⁶ Ω m² along a, 15.1 along c and 20.3 along b, with a harmonic mean of 14.4."]}, "run_times": {"this_property": ["r²SCAN single point with band energies (8 atoms, 288 k-points, bands at 98 k-points): 20 s on 4 vCPUs (AMD EPYC).", "r²SCAN single point with band energies, 4 runs (8 atoms, 288 k-points): from 13 s (bands at 244 k-points) to 17 s (bands at 320 k-points) on 16 vCPUs (AMD EPYC), summing to 57 s.", "BoltzTraP2, band interpolation and Boltzmann transport, 3 runs (8 atoms): from 5 s (5 bands, 98 irreducible k-points) to 7 s (6 bands, 645 irreducible k-points) on 4 vCPUs (AMD EPYC), summing to 18 s.", "Together these used 18 vCPU-minutes."]}}